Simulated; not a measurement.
{"formula": "CdBe2Se3", "space_group": "Fdd2", "property": "point defect", "of": {"defect": "Cd vacancy"}, "method": {"name": "HSE06 supercell at one k-point, with the atoms held where r²SCAN left them after a search in PBEsol, and corrected for its size", "program": "VASP 6.6.1, with our DFT code for the band gap and the permittivities, and pydefect 0.10.1 for the correction", "known_error": "This sort of defect wasn't checked systematically, but donors' levels deeper than 0.1 eV were 0.3 eV from measured ones on average, and anion vacancies' 0.5 eV; it binds localised holes less deeply than our study in r²SCAN, by up to 2 eV in the widest gaps."}, "notes": ["Charges from +4 to −2 were calculated, in a supercell of 72 atoms whose images lie 10.8 Å apart. There, at one mean-value k-point, away from Γ, VASP relaxed 44 defect structures with PBEsol, and then, with r²SCAN, the best at each charge that the defect held. A relaxation stops, often at its first step in the second functional, once it is predicted to gain under 4 meV more in the first or 8 meV in the second, and that gain is counted. One that runs out of steps may have up to 50 meV left. The size correction (after Kumagai and Oba) uses a static permittivity of 8.8 to 9.3 by axis.", "At a charge of 0 or above, the vacancy's holes can bond the anions around it in many ways. So further starting structures brought those anions together, or moved one towards the empty site. The most promising new structures, if any, were also relaxed in r²SCAN, and count where it finds them clearly lower. A still lower one isn't ruled out.", "Only the nearest neighbours are listed, so longer bonds may be left out.", "The remaining notes are on the crystal's structure and ground state.", "The gap in r²SCAN is typically 20 to 30% too narrow, by our tests."], "caution": "Some of these results are doubtful; see the notes after them.", "structure": {"cell": {"a": 7.817, "b": 23.376, "c": 10.769}, "sites": [["Cd", "16b", 0.0056, 0.172, 0], ["Be", "8a", 0, 0, 0.0007], ["Be", "8a", 0, 0, 0.4989], ["Be", "16b", 0.0016, 0.1649, 0.4972], ["Se", "16b", 0.0033, 0.2635, 0.1389], ["Se", "16b", 0.0268, 0.4243, 0.6218], ["Se", "16b", 0.0283, 0.082, 0.6102]], "relaxed_in": "r²SCAN", "starting_structure": "a calculated one from the Alexandria database"}, "values": {"host_band_gap_eV": 3.34, "stable_charges": [2, 0, -2], "further_charges_may_be_stable": true, "transition_levels": [{"charges": "+2/0", "above_valence_band_eV": 0.33, "below_conduction_band_eV": 3.01}, {"charges": "0/-2", "above_valence_band_eV": 0.95, "below_conduction_band_eV": 2.39}]}, "ground_state": {"method": "r²SCAN", "program": "our DFT code", "energy_above_hull_meV_per_atom": 52, "magnetic_order": "none"}, "notes_on_the_results": {"notes": ["VASP then ran HSE06 on five of the defect's structures and on the perfect cell, with the atoms held. Those are the states that were stable in r²SCAN or might become so, and the hybrid hasn't tested any other charge. The valence-band top is the perfect cell's highest level, moved by r²SCAN's step from its k-point to the true top, and the gap of 3.3 eV is HSE06's by our DFT code.", "A hybrid can put a charge's structures and spins in another order than r²SCAN does, and tends to favour bonds between anions. So any other one that r²SCAN had relaxed was to be repeated too, if by r²SCAN's differences of energy it would come within 0.2 eV of being stable in HSE06, within 0.5 eV at a charge that HSE06 hadn't yet run, or within 0.8 eV where it has more such bonds than r²SCAN's choice. That added two runs, at a charge of +2 and 0. For the charge of +2, a state with one fewer such bond lies 0.04 eV below the first one that HSE06 ran, and takes its place. r²SCAN had put it about as low as its own choice. Three further states at a charge of +3 and +1 were left out, since r²SCAN holds their carriers only loosely. One of them may be stable all the same.", "As the Fermi level rises through the gap, the defect's charge goes from +2 to 0, then −2. (+2/0) lies 0.33 eV above the valence-band top and 3.01 eV below the conduction-band bottom. It takes more than one electron at once, and there the charge +1 lies at most 0.33 eV higher (which is what a free hole adds to the charge of 0), so the size of any negative U isn't known. (0/−2) lies 0.95 eV above the valence-band top and 2.39 eV below the conduction-band bottom. It takes more than one electron at once, but there the charge −1 lies 0.09 eV higher, so near that a negative U isn't shown.", "Counting from the valence-band top, the study from r²SCAN's energies, in the same gap, has (+2/0) at 0.30 eV; (0/−1) unsettled at 0.53 eV; (−1/−2) at 1.22 eV. That study's energy at a charge of −1 isn't plain r²SCAN's, whose self-interaction tends to spread a carrier. The trapped hole's energy is taken from its orbital, as calculated in the same structure without that carrier.", "At a charge of −2, its 4 nearest Se (at first 2.61 Å away) move about 0.2 Å inwards. At a charge of 0, one Se atom nearby moves 1.0 Å, and then has 2 Be at 2.31 Å and 1 Se at 2.42 Å, while one other Se atom moves 0.9 Å. At a charge of +2, one Se atom nearby moves 1.2 Å towards the site, and then has 1 Be at 2.31 Å, 1 Se at 2.43 Å and 1 Cd at 2.66 Å, while 2 other Se atoms move 1.0 Å, and 4 atoms have between them formed 2 Se–Se bonds of 2.43 Å.", "With self-interaction taken out, the study in r²SCAN traps a hole 1.22 eV from the valence-band top, at a charge of −1. Methods can differ by half an eV or more on such a carrier, even on one structure.", "HSE06 often makes so wide a gap too narrow, by a few tenths of an eV or, in the widest, by over 2 eV, so levels may lie further from one edge or both than is given, and one just inside the true gap may be missed."]}, "run_times": {"this_property": ["Our DFT code, r²SCAN single point (24 atoms, 25 k-points): 26 s on 4 vCPUs (AMD EPYC).", "Our DFT code, HSE06 single point with band energies (24 atoms, 25 k-points, bands at 2 k-points): 4.1 min on 16 vCPUs (AMD EPYC).", "Our DFT code, r²SCAN single point with band energies (24 atoms, 48 k-points, bands at 4 k-points): 36 s on 4 vCPUs (AMD EPYC).", "Our DFT code, r²SCAN DFPT Γ-point phonons, permittivity and Born charges with their ground state (24 atoms, 32 k-points, further k-points of its own for the field's response): 3.4 min on 16 vCPUs (AMD EPYC).", "pydefect, finite-size charge corrections, 54 runs: 2 to 4 s each on 4 vCPUs, summing to 2.1 min.", "Its runs, timed or not, include those on the perfect crystal, and the semilocal search for the defect's structures."]}}